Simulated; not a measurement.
{"material": "amorphous In₆₅Sn₁₅Zn₁₄Si₆ oxide", "family": "amorphous oxide semiconductors", "design": {"base": "In", "second": "Sn", "second_percent": 15, "third": "Zn", "third_percent": 14, "fourth": "Si", "fourth_percent": 6}, "nominal_atomic_percent": {"In": 25.64, "O": 60.55, "Si": 2.37, "Sn": 5.92, "Zn": 5.52}, "method": "One cell of this glass, which learned potentials quenched from the melt and DFT then relaxed. One cell's values scatter about the glass's. Springs kept the hot anions from pairing. So fast a quench leaves more disorder than a real glass has, and the composition may really crystallise or unmix. VASP then calculated the cells in r²SCAN+rVV10 at one k-point, without spin. A cell counts as relaxed if no force is over 0.15 eV/Å. A learned potential proposes how the ions follow a strain or a field, and directions in which it slides are pinned. That can leave one cell's modulus a fifth too high. The moduli are Voigt's averages, an upper bound. Neighbours are counted within 1.32 times the cation's usual distance to its three nearest anions, and their means are over the cations. The mean bond length averages each kind of bond's median. The formation energy is from the elements' crystals and molecules, whose runs had their own cutoff and k-meshes, with no correction. The electrons' responses are plain r²SCAN's. ε∞ is from our DFT code, by perturbation theory on a 3×3×3 mesh, with the cells as VASP had relaxed them. The ions' part of κ is VASP's, with Born charges from a finite field at one k-point. The spectrum is VASP's, of independent electrons on a 3×3×3 mesh, with the empty bands raised by HSE06's shift. Tauc's line is fitted where α is 30,000 to 200,000 per cm, and no gap is given where it ends well below the cells' lowest transitions. The index is at 633 nm, from our DFT code's ε∞, with that spectrum's dispersion.", "check_against_measurements": {"summary": "Against measurements on dense films and bulk glasses of oxides and oxynitrides, this method's mean error, and its root-mean-square error in a change, were: density 1% low and 5% (45 cases); Young's modulus 18% low and 21% (29 cases); index 1% high and 3% (34 cases); dielectric constant κ 3% low and 37% (76 cases); Tauc gap 13% low and 23% (31 cases, and 1 with no value). Over amorphous materials of all sorts, they were 1% high and 2% for 50 bond lengths, and 1% high and 13% for 53 coordination numbers. No formation energy or thermal conductivity was compared. Those cases had ε∞ from VASP's finite field at one k-point, so the index and κ with our DFT code's ε∞ haven't been compared with measurements.", "properties": {"density": {"bar": "met", "least_change_taken_as_resolved": "12%"}, "Young's modulus": {"bar": "missed, with an error in a change of 21% (23% among films), against a bar of 11% and 64% for predicting no change", "least_change_taken_as_resolved": "26%"}, "refractive index": {"bar": "missed, with an error in a change of 4.1% among films, against a bar of 3.5% and 19% for predicting no change", "least_change_taken_as_resolved": "7%"}, "dielectric constant κ": {"bar": "missed, with an error in a change of 37% (45% among films), against a bar of 15% and 90% for predicting no change", "least_change_taken_as_resolved": "57%"}, "mean bond length": {"bar": "missed, with an error in a change of 2.7% among films, against a bar of 2% and 22% for predicting no change", "least_change_taken_as_resolved": "4%"}, "mean coordination number": {"bar": "missed, with an error in a change of 13% (15% among films), against a bar of 10% and 69% for predicting no change", "least_change_taken_as_resolved": "17%"}}}, "atoms_in_the_cell": {"In": 26, "O": 62, "Si": 3, "Sn": 6, "Zn": 5}, "density_g_per_cm3": 6.286, "youngs_modulus_gpa": 93.424, "mean_coordination": 5.45, "mean_bond_length_angstrom": 2.104, "formation_energy_ev_per_atom": -1.83, "static_dielectric_constant": 15.098, "refractive_index": 2.109, "tauc_gap_ev": 2.286, "bulk_modulus_gpa": 90.777, "shear_modulus_gpa": 35.162, "electronic_dielectric_constant": 4.193, "hse06_gap_between_levels_at_gamma_ev": 2.013, "failures": [], "structure_from_the_learned_potential": {"cubic_cell_side_angstrom": 11.08, "positions_angstrom": {"In": [[6.638, 9.481, 4.35], [4.401, 5.597, 6.711], [10.144, 4.419, 3.933], [1.46, 10.152, 6.785], [5.348, 6.278, 9.997], [7.925, 0.981, 11.08], [4.326, 3.296, 8.975], [4.794, 0.681, 5.664], [10.873, 4.508, 9.816], [0.116, 1.881, 1.373], [0.005, 7.42, 1.36], [6.756, 8.012, 7.054], [1.197, 7.093, 4.957], [0.974, 10.125, 3.422], [2.255, 4.966, 0.588], [8.708, 8.144, 9.719], [1.468, 2.268, 4.28], [8.834, 7.147, 3.924], [5.442, 3.507, 0.872], [7.341, 3.459, 9.069], [3.735, 0.209, 2.139], [1.414, 4.216, 6.85], [7.48, 2.719, 5.899], [8.656, 9.65, 1.801], [3.661, 11.063, 9.17], [10.48, 1.428, 6.803]], "O": [[10.63, 5.349, 7.75], [8.064, 9.404, 8.07], [5.702, 10.525, 9.129], [6.252, 10.322, 6.321], [6.596, 5.252, 0.392], [4.329, 7.865, 10.975], [0.564, 2.636, 8.405], [3.373, 3.831, 7.268], [0.644, 0.432, 5.286], [5.118, 8.038, 5.498], [2.979, 1.921, 9.722], [10.724, 8.165, 9.266], [7.429, 8.231, 2.846], [1.978, 4.541, 4.612], [8.518, 5.297, 2.811], [4.054, 4.635, 10.661], [9.338, 0.948, 1.654], [0.347, 3.28, 2.81], [8.005, 10.836, 3.542], [5.86, 2.455, 10.149], [7.331, 2.575, 1.384], [8.849, 2.794, 4.295], [6.257, 2.048, 4.354], [1.588, 0.852, 2.528], [3.401, 1.9, 4.779], [8.524, 0.983, 6.477], [10.855, 6.477, 3.579], [3.528, 4.553, 2.392], [1.939, 6.821, 1.286], [4.978, 7.228, 7.962], [0.06, 3.137, 5.729], [4.547, 2.06, 2.017], [0.038, 7.943, 6.55], [6.737, 7.894, 10.053], [8.291, 6.635, 7.887], [8.207, 8.401, 5.515], [9.024, 7.447, 0.649], [0.091, 1.054, 10.553], [6.833, 10.479, 0.895], [2.324, 8.702, 8.162], [2.786, 9.429, 2.459], [8.851, 4.267, 10.222], [5.776, 4.781, 8.39], [1.982, 9.084, 5.011], [10.627, 5.357, 0.702], [3.545, 10.722, 7.047], [0.893, 9.259, 0.341], [8.396, 3.979, 7.303], [4.637, 4.842, 4.736], [2.166, 6.238, 6.725], [1.507, 5.679, 9.5], [9.152, 5.623, 5.49], [3.026, 6.815, 3.924], [1.572, 0.164, 8.974], [5.981, 1.868, 7.248], [8.21, 1.429, 9.126], [1.152, 3.179, 10.9], [9.202, 10.073, 10.697], [3.944, 10.502, 0.128], [10.426, 8.997, 2.78], [10.617, 10.54, 7.742], [4.801, 10.46, 3.883]], "Si": [[9.105, 5.471, 7.093], [1.315, 1.822, 9.665], [3.275, 5.225, 3.854]], "Sn": [[1.036, 7.156, 8.207], [7.186, 0.196, 7.839], [8.551, 5.435, 0.843], [7.862, 1.633, 3.045], [5.631, 9.377, 10.838], [0.012, 10.148, 9.877]], "Zn": [[4.622, 2.977, 3.741], [9.57, 9.101, 6.779], [2.698, 8.546, 0.688], [3.971, 8.706, 7.023], [3.76, 8.662, 4.034]]}}, "structure_relaxed_by_dft": {"cubic_cell_side_angstrom": 11.045, "positions_angstrom": {"In": [[6.733, 9.523, 4.365], [4.388, 5.742, 6.464], [10.068, 4.411, 4.018], [1.425, 10.113, 6.756], [5.362, 6.265, 9.911], [7.557, 1.209, 0.085], [4.487, 3.224, 8.753], [4.75, 0.581, 5.687], [10.884, 4.405, 9.738], [0.026, 1.903, 1.278], [0.001, 7.44, 1.295], [6.727, 7.987, 7.11], [1.191, 7.106, 4.876], [0.957, 10.118, 3.41], [2.29, 5.065, 0.374], [8.695, 8.092, 9.732], [1.444, 2.269, 4.169], [8.816, 7.165, 3.867], [5.286, 3.612, 0.93], [7.394, 3.578, 9.226], [3.705, 0.225, 2.183], [1.504, 4.159, 6.828], [7.325, 2.747, 6.056], [8.675, 9.776, 1.784], [3.67, 11.016, 9.168], [10.391, 1.467, 6.718]], "O": [[10.592, 5.375, 7.752], [8.073, 9.368, 8.079], [5.693, 10.476, 9.184], [6.198, 10.179, 6.386], [6.732, 5.125, 0.13], [4.369, 7.79, 0.033], [0.61, 2.642, 8.319], [3.499, 3.923, 7.094], [0.587, 0.437, 5.237], [5.001, 7.769, 5.571], [3.034, 1.956, 9.489], [10.709, 8.133, 9.249], [7.445, 8.311, 2.803], [2.084, 4.401, 4.361], [8.471, 5.279, 2.814], [4.088, 4.623, 10.445], [9.159, 1.038, 1.588], [0.116, 3.19, 2.806], [8.121, 10.868, 3.632], [5.874, 2.451, 10.254], [7.153, 2.729, 1.614], [8.725, 2.861, 4.472], [6.206, 1.915, 4.488], [1.513, 0.869, 2.448], [3.333, 1.717, 4.735], [8.413, 0.996, 6.516], [10.815, 6.419, 3.568], [3.639, 4.702, 2.107], [1.932, 6.851, 1.22], [4.942, 7.186, 8.011], [0.103, 3.182, 5.688], [4.425, 2.102, 2.078], [0.016, 7.958, 6.485], [6.712, 7.905, 10.01], [8.243, 6.587, 7.948], [8.152, 8.343, 5.516], [8.986, 7.324, 0.651], [0.043, 1.105, 10.435], [6.752, 10.515, 0.98], [2.269, 8.634, 8.144], [2.769, 9.426, 2.486], [9.012, 3.852, 10.449], [5.908, 4.727, 8.263], [2.001, 9.068, 4.993], [10.702, 5.356, 0.614], [3.508, 10.629, 7.063], [0.881, 9.296, 0.363], [8.467, 3.925, 7.385], [4.695, 4.781, 4.517], [2.102, 6.197, 6.597], [1.558, 5.598, 9.354], [9.048, 5.641, 5.509], [3.032, 6.766, 3.861], [1.593, 0.148, 9.002], [5.807, 1.79, 7.326], [8.117, 1.429, 9.173], [1.252, 3.132, 10.831], [9.17, 9.978, 10.704], [3.909, 10.464, 0.163], [10.382, 8.957, 2.791], [10.58, 10.565, 7.714], [4.85, 10.332, 3.896]], "Si": [[9.061, 5.455, 7.106], [1.36, 1.822, 9.594], [3.33, 5.192, 3.636]], "Sn": [[0.981, 7.104, 8.126], [7.158, 0.166, 7.907], [8.621, 5.314, 0.859], [7.843, 1.699, 3.158], [5.622, 9.329, 10.897], [11.022, 10.146, 9.853]], "Zn": [[4.62, 2.889, 3.855], [9.525, 9.098, 6.757], [2.705, 8.578, 0.687], [3.927, 8.644, 7.065], [3.783, 8.597, 4.019]]}}, "run_times": ["r²SCAN response to a field in our DFT code, 4 runs (101 to 102 atoms): 28 to 46 s each on one H100."]}